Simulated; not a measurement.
{"formula": "Ba5Ge2Sb", "space_group": "I4/mcm", "property": "relaxed structure and formation energy", "method": {"name": "r²SCAN", "program": "dft", "known_error": "On alloys and other crystals with few anions or none in our tests, it missed measured formation enthalpies by 0.05 eV per atom and volumes by 1.5% on average. Its competing phases and elements may have used any of our builds. Put on one zero, their energies agreed within 0.13 meV per atom in nine of ten, but about one magnetic run in fifty ended in another state."}, "notes": ["A learned potential took the relaxation's first steps, and DFT finished it. No distortion of lower symmetry was looked for, except any that an order of spins or orbitals brings, so the crystal may be unstable against one.", "The values with spin–orbit coupling rest on a further run, with no atom moved and the spins started along c. All the others leave it out.", "A label such as Ba1 counts that element's sites, in the structure's order.", "The formation energy is relative to bcc Ba, diamond Ge and rhombohedral Sb.", "Our list of phases has no other structure of this formula, so none was compared.", "Its gap is called direct or indirect in the zone of the magnetic cell, which is twice as large as the crystal's primitive cell and folds its bands.", "r²SCAN can choose the wrong magnetic order, or give one to a crystal that really has none."], "caution": "Some of these results are doubtful; see the notes after them.", "structure": {"cell": {"a": 8.829, "c": 16.189}, "sites": [["Ba", "4c", 0, 0, 0], ["Ba", "16l", 0.1729, 0.6729, 0.1407], ["Ge", "8h", 0.3911, 0.8911, 0], ["Sb", "4a", 0, 0, 0.25]], "relaxed_in": "r²SCAN", "before_relaxation": {"source": "a calculated one from the Alexandria database", "space_group": "I4/mcm", "cell": {"a": 8.862, "c": 16.295}, "sites": [["Ba", "4c", 0, 0, 0], ["Ba", "16l", 0.1735, 0.6735, 0.141], ["Ge", "8h", 0.3905, 0.8905, 0], ["Sb", "4a", 0, 0, 0.25]]}}, "values": {"formation_energy_eV_per_atom": -0.865, "energy_above_hull_meV_per_atom": 6, "cohesive_energy_eV_per_atom": 3.43, "band_gap_eV": 0.12, "gap_is_direct": true, "least_direct_gap_eV": 0.12, "density_g_per_cm3": 5.02, "volume_Å3_per_atom": 39.44, "magnetic_order": "antiferromagnetic", "kind_of_order_is_decided_in_this_method": true, "net_moment_μB_per_formula_unit": 0.0, "formation_energy_with_spin_orbit_eV_per_atom": -0.867, "band_gap_with_spin_orbit_eV": 0.12, "dimensions_of_bonding": 3, "is_polar": false, "nearest_neighbours_Å": {"Ge–Ge": 2.72, "Ba–Ge": 3.42, "Ba–Sb": 3.72}, "neighbours": {"Ba1": "4 Ge at 3.58 Å, 8 Ba at 3.98 Å and 2 Sb at 4.05 Å", "Ba2": "3 Ge (2 at 3.42 and 1 at 3.55 Å), 2 Sb at 3.72 Å and 4 Ba (2 at 3.98, 1 at 4.03 and 1 at 4.32 Å)", "Ge": "1 Ge at 2.72 Å and 8 Ba (4 at 3.42, 2 at 3.55 and 2 at 3.58 Å)", "Sb": "10 Ba (8 at 3.72 and 2 at 4.05 Å)"}, "lowest_mixture_of_other_formulas": [{"formula": "Ba5GeSb2", "space_group": "Pnma", "share_of_atoms": 0.5, "formation_energy_eV_per_atom": -1.084, "structure_is_by_analogy": true}, {"formula": "Ba2Ge", "space_group": "Pnma", "share_of_atoms": 0.375, "formation_energy_eV_per_atom": -0.64, "structure_is_from": "the Materials Project"}, {"formula": "BaGe", "space_group": "Cmcm", "share_of_atoms": 0.125, "formation_energy_eV_per_atom": -0.719, "structure_is_from": "the Materials Project"}], "energy_above_that_mixture_meV_per_atom": 6}, "notes_on_the_results": {"notes": ["The hull is built from a list of measured and predicted phases of these elements, in the same method. Most of those were relaxed by a learned potential and then loosely by DFT, which in a few left the potential's cell as it was. Unlike the crystal, the competing phases and elements weren't searched for opposed orders of spins that no one atom holds, which could lower some of them.", "The relaxed crystal is itself among the listed phases, one from Alexandria.", "Each spin is spread over several atoms or lies between them. The spin density's absolute value adds up to 0.94 μB per formula unit, and the moments within atomic spheres, without their signs, to 0.21. The state that counts as parallel spins has a net moment of 1.00 μB per formula unit.", "Spin–orbit coupling changes the gap by at most a third, and on average narrows the direct gaps by under a third of the least one, so the bands are taken not to be inverted by it. Its band edges weren't searched for again with spin–orbit coupling, so its gap with that may be too wide."]}, "run_times": {"relaxation_and_ground_state": ["The learned potential PET-MAD, first guess at the structure, which DFT may not use (16 atoms): 12 s on 4 vCPUs (AMD EPYC).", "r²SCAN single point, 9 runs (16 atoms): from 11 s (3×3×3 k-mesh, light settings) to 55 s (3×3×3 k-mesh, spin-polarised, light settings) on 4 vCPUs (AMD EPYC), summing to 4.2 min.", "r²SCAN single point, 4 runs (spin-polarised, light settings): from 14 s (16 atoms, 3×3×3 k-mesh) to 17 s (32 atoms, 16 k-points) on 16 vCPUs (AMD EPYC), summing to 61 s.", "r²SCAN relaxation, 5 runs (16 atoms): from 12 s (75 k-points, 4 steps) to 30 s (75 k-points, spin-polarised, 6 steps) on 16 vCPUs (AMD EPYC), summing to 87 s.", "r²SCAN single point, 18 runs (spin-polarised): from 29 s (16 atoms, 32 k-points, light settings) to 6.1 min (32 atoms, 64 k-points) on 4 vCPUs (Intel Xeon), summing to 30 min.", "r²SCAN single point (32 atoms, 64 k-points, spin-polarised): 5.0 min on 16 vCPUs (Intel Xeon).", "r²SCAN relaxation (32 atoms, 36 k-points, spin-polarised, 3 steps): 55 s on 16 vCPUs (Intel Xeon).", "r²SCAN single point with band energies (32 atoms, 36 k-points, bands at 30 k-points, spin-polarised): 3.8 min on 16 vCPUs (Intel Xeon).", "r²SCAN single point with band energies, 2 runs (32 atoms, spin-polarised): 4.3 min (18 k-points, bands at 11 k-points) and 4.8 min (36 k-points, bands at 9 k-points) on 4 vCPUs (Intel Xeon).", "r²SCAN+SOC single point with band energies (32 atoms, 18 k-points, bands at 11 k-points): 38 min on 16 vCPUs (Intel Xeon).", "Together these used 16 vCPU-hours."]}}